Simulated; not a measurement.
{"formula": "Nb2O5", "space_group": "C2/c", "property": "point defect", "of": {"defect": "F on O's site", "site": ["O", "8f", 0.1099, 0.4453, 0.9733]}, "method": {"name": "r²SCAN supercell at one k-point, searched from several starting structures in PBEsol, relaxed in VASP, given its energies by single points in our DFT code, corrected for its size, and set against HSE06's band edges, with VASP's changes of energy in a larger supercell of 168 atoms", "program": "VASP 6.6.1 for the supercells' structures, with our DFT code for their energies, our DFT code for the band edges and the permittivity, and pydefect 0.10.1 for the correction", "known_error": "Twenty donors' levels were 0.15 eV from measured ones on average, but the seven deeper than 0.1 eV were 0.4 off and the worst 1.4; formation energies were 0.5 eV off for Schottky and Frenkel pairs, nearly all in halides, and a like calculation of neutral oxygen vacancies was 0.8 eV off; those tests had no larger supercell. All those tests but the oxygen vacancies' had VASP's energies for the supercells, and not our DFT code's. The cells weren't relaxed again in our DFT code, which would usually change the energies only slightly. A capture's relaxation and emission peak are more sensitive to that."}, "notes": ["Only the nearest neighbours are listed, so longer bonds may be left out. An element's sites are numbered in the order in which the structure lists them. In such a compound of Nb, HSE06's gap may be too wide as well as too narrow, and the levels' depths err with it. The edges' error also passes into the formation energies of charged states, and of those with a shallow or localised carrier.", "The remaining notes are on the crystal's structure and ground state.", "In a wide-gap oxide of Ti, V, Nb, Ta, Mo or W, the gap in r²SCAN is typically 0 to 15% below the measured edge of absorption, by our tests."], "values": {"host_band_gap_eV": 4.07, "stable_charges": [1, 0], "further_charges_may_be_stable": true, "transition_levels": [{"charges": "+1/0", "above_valence_band_eV": 3.66, "below_conduction_band_eV": 0.41, "kind": "electron localised at the defect"}], "formation_energy_with_fermi_level_at_valence_band_top_eV": {"+1": -3.27, "0": 0.39}, "formation_energy_with_fermi_level_in_mid_gap_eV": -1.24, "growth_for_these_energies": {"favours_the_defect": "most", "chemical_potentials_from_elements_at_0_K_eV": {"F": -3.88, "O": -3.2}, "in_equilibrium_with": ["solid Nb₁₂O₂₉ from the Materials Project", "solid NbO₂F from our own calculations"]}, "unpaired_electrons": {"+1": 0, "0": 1}, "capture_of_a_carrier": {"charge_before": 0, "captures": "hole", "zero_phonon_line_eV": 3.66, "relaxation_energy_eV": 0.57, "mean_phonon_energy_meV": 86, "huang_rhys_factor": 6.6, "classical_barrier_to_nonradiative_capture_eV": 4.18, "emission_peak_if_radiative_eV": 3.09, "emission_width_at_300_K_eV": 0.54}}, "structure": {"cell": {"a": 12.795, "b": 4.893, "c": 5.579, "beta": 104.56}, "sites": [["Nb", "8f", 0.1403, 0.2423, 0.251], ["O", "4e", 0, 0.1058, 0.25], ["O", "8f", 0.1099, 0.4453, 0.9733], ["O", "8f", 0.2055, 0.07, 0.6281]], "relaxed_in": "r²SCAN", "starting_structure": "a measured one from the Crystallography Open Database"}, "ground_state": {"method": "r²SCAN", "program": "our DFT code", "energy_above_hull_meV_per_atom": 0, "magnetic_order": "none"}, "notes_on_the_results": {"notes": ["Charges from +1 to −1 were calculated, in a supercell of 70 atoms whose images lie 9.7 Å apart. There, at one mean-value k-point, away from Γ, VASP relaxed 25 defect structures with PBEsol, and then, with r²SCAN, the best at each charge that the defect held. A relaxation stops, often at its first step in the second functional, once it is predicted to gain under 4 meV more in the first or 8 meV in the second, and that gain is counted. One that runs out of steps may have up to 50 meV left. The size correction (after Kumagai and Oba) uses a static permittivity of 17 to 58 by axis. Each of three sites of O had its own search through the charges. The numbers here are for the site O2, on which the defect costs least in r²SCAN, to within 0.05 eV, at a charge of 0.", "Aligned by the mean electrostatic potential, HSE06's valence-band top lies 0.70 eV below r²SCAN's, and its conduction-band bottom 0.35 eV above r²SCAN's, whose gap is 3.02 eV with the supercell's settings. Unless it is said below, a deep level stays put while those edges move, so its depth changes by that edge's shift.", "The formation energies and levels are from single points in our DFT code with r²SCAN, at the same k-point, on the structures that VASP relaxed: the perfect cell's and the defect's at charges of +1 and 0, and also as the trapped electron distorts it. The elements' energies are our DFT code's too, as the chemical potentials are. The structures, the spins, the orbitals that decide which states count, the changes in the larger supercell and the relaxation that follows a capture are VASP's. So are r²SCAN's own gap and band edges above, and the energy by which the perfect crystal traps a carrier, which therefore compares only roughly with the energies here. Any other structure's energy is VASP's, plus the two codes' difference at the nearest of those charges.", "With r²SCAN, VASP also relaxed the states that are stable or nearly so in a larger supercell, of 168 atoms whose images lie 12.8 Å apart, and corrected them likewise. That changed their energies by 0.00 eV at +1 and −0.04 eV at 0 with the electron trapped. The results include those changes, while the structures, the relaxation that follows a capture and any other state's energy are the first cell's. Counting from the valence-band top, the first cell alone gave (+1/0) at 3.70 eV.", "At the level (+1/0) the electron is localised on a single Nb (one with 1 F and 5 O neighbours). Its energy is taken from the orbital that it fills, in the distorted cell with that orbital empty, since r²SCAN would spread it out, and moves with the conduction-band bottom from r²SCAN to HSE06. It isn't known whether the defect can turn negative, since no starting structure put a second electron into the first one's distortion.", "At a charge of +1, it has 2 Nb at 2.01 to 2.19 Å, where O had 2 Nb at 1.80 to 2.07 Å. At a charge of 0 the defect has the localised electron. 57% of its orbital is on one Nb, with 12% on another Nb nearby. The first Nb's 5 bonds to O, of 1.88 to 2.12 Å, lengthen by between 0.01 and 0.06 Å, and its bond to F, of 2.01 Å, lengthens by 0.05 Å.", "At a charge of 0 the defect can capture a hole from the valence-band top, which frees 3.66 eV. The atoms then move, by 1.1 amu^½ Å in mass-weighted distance, and give 0.57 eV to phonons, so the emission peaks at 3.09 eV. Of that relaxation, 0.28 eV is the correction for the cell's size, mostly for the ions' polarisation beyond it. The motion and its forces are only those within the cell. By the forces that set off that motion, the phonons' mean energy is 86 meV, and so the Huang–Rhys factor is 6.6. That makes the band 0.52 eV wide at half its height in the cold, and 0.54 eV at 300 K. The two states' parabolas cross 4.2 eV up, which is the classical barrier to capture without light. Any error in HSE06's gap passes into these energies. Stiff modes rule the phonons' mean energy, so the Huang–Rhys factor is a lower bound. The hole is taken from its band's edge, though by this method it first traps itself in this crystal, by 0.43 eV, which would lower the zero-phonon line by as much. In our tests in GaN, this method's emission peaks were 0.15 to 0.9 eV too low.", "The levels on the other sites are only for information, and are from r²SCAN's energies in the first supercell, counted from HSE06's valence-band top. On O3 it costs 0.14 eV more in mid-gap, and has (+1/0) shallow, about 0.017 eV from the conduction-band bottom by a hydrogen-like model. On O1 it costs 0.20 eV more in mid-gap, and has (+1/0) at 3.82 eV.", "F₂ and O₂ are taken as no richer than at 1000 K and 1 bar, and all else is at 0 K. With the Fermi level less than 3.27 eV above the valence-band top its energy is below zero, so it would form until it had pushed the Fermi level back."]}, "run_times": {"this_property": ["Our DFT code, r²SCAN single point, 5 runs: from 4 s (14 atoms, 60 k-points) to 67 s (70 atoms, 1 k-point, spin-polarised) on 4 vCPUs, summing to 2.2 min.", "Our DFT code, HSE06 single point with band energies (14 atoms, 36 k-points, bands at 7 k-points): 54 s on 16 vCPUs (AMD EPYC).", "Our DFT code, r²SCAN single point with band energies, 2 runs (14 atoms, 120 k-points): 5 s (bands at 4 k-points) and 21 s (bands at 15 k-points) on 4 vCPUs.", "Our DFT code, r²SCAN DFPT Γ-point phonons, permittivity and Born charges with their ground state (14 atoms, 60 k-points, 60-point k-mesh for the density and further k-points of its own for the field's response): 16 s on 16 vCPUs (AMD EPYC).", "pydefect, finite-size charge corrections, 36 runs: 2 to 4 s each on 4 vCPUs, summing to 93 s.", "Its runs, timed or not, include those on the perfect crystal, and any on an element, but not those behind its hull of competing phases."]}}